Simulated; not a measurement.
{"formula": "Tl2TeBr6", "space_group": "P4/mnc", "property": "the band gap in LAK, TASK, mTASK or HLE17, semilocal stand-ins for a hybrid", "method": {"name": "a meta-GGA made for gaps, starting from the crystal as relaxed in r²SCAN+rVV10", "program": "VASP 6.6.1", "settings": {"functional": "mTASK"}, "run_in": "mTASK", "in_general": "Each meta-GGA is self-consistent on the ground state's structure and magnetic order, without spin–orbit coupling. Against measured gaps, our mean signed errors for s–p semiconductors and for insulators over 4.5 eV were: TASK +0.1 and −0.5 eV, mTASK +0.4 and +0.5, LAK −0.2 and −2.4, HLE17 −0.3 and −1.7, and r²SCAN −0.6 and −2.5. All were low for oxides with empty d shells, and TASK averaged −0.7 in oxides and fluorides. VASP gives the levels, and our own scripts find the band edges. Any check in GPAW calls Libxc through a wrapper of our own for LAK and HLE17, and makes some of its PAW files afresh.", "caveats": ["With Tl, Pb or Bi, mTASK's gaps lay 1.0 eV over the measured ones on average in our six tests, partly for want of spin–orbit coupling."]}, "notes": ["With Tl, Pb or Bi, mTASK's gaps lay 1.0 eV over the measured ones on average in our six tests, partly for want of spin–orbit coupling."], "structure": {"cell": {"a": 7.28, "c": 10.987}, "sites": [["Tl", "4d", 0, 0.5, 0.25], ["Te", "2a", 0, 0, 0], ["Br", "4e", 0, 0, 0.2476], ["Br", "8h", 0.2052, 0.3097, 0]], "relaxed_in": "r²SCAN+rVV10", "starting_structure": "a measured one from the Crystallography Open Database"}, "values": {"band_gap_in_mTASK_in_eV": 2.84, "excess_of_the_least_direct_gap_over_the_band_gap_in_mTASK_in_eV": 0.19}, "notes_on_the_results": {"notes": ["Band gap in mTASK, by VASP, on the structure that r²SCAN+rVV10 gave: 2.84 eV, indirect, from M to R. The least direct gap is 3.03 eV, at Γ.", "Band gap in r²SCAN+rVV10 itself, by our DFT code in the ground state: 2.21 eV, indirect, from M to R."]}, "run_times": {"this_calculation": ["VASP, mTASK ground state and band-edge search (18 atoms, 36 k-points): 14 min on 16 vCPUs (AMD EPYC)."]}}